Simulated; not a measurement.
{"formula": "Ba2TbInSe5", "space_group": "Cmc2_1", "property": "electric field gradients and quadrupole couplings", "method": {"name": "r²SCAN+rVV10", "program": "our DFT code", "known_error": "In our tests on 74 crystals, 83 quadrupole couplings of various elements lay typically 10% from the measured ones, and within 25% four times in five, though small ones can be far off."}, "notes": ["The gradients are for atoms at rest. Vzz is the tensor's principal value of largest size. A coupling is the size of eQVzz/h, for the isotope's tabulated quadrupole moment Q (Stone, IAEA, INDC(NDS)-0833, 2021). A site's number counts its element's sites in the structure's order.", "Spin–orbit coupling is left out, which can move the gradients at and beside In. In our tests it moved some heavy elements' by next to nothing, and Bi's in Bi₂Se₃ by over half.", "Any hyperfine field from the 4f moments of Tb is left out.", "The remaining notes are on the crystal's structure and ground state.", "Tb is calculated as trivalent, with its 4f electrons held in the core, so their moment and levels are left out. Its PAW file is pslibrary's, regenerated with an added f projector that was set by agreement with VASP.", "The gap in r²SCAN+rVV10 is typically 20 to 30% too narrow, by our tests."], "caution": "Some of these results are doubtful; see the notes after them.", "structure": {"cell": {"a": 4.272, "b": 18.821, "c": 13.315}, "sites": [["Ba", "4a", 0, 0.1171, 0], ["Ba", "4a", 0, 0.1323, 0.3682], ["Tb", "4a", 0, 0.2109, 0.6644], ["In", "4a", 0, 0.4481, 0.2446], ["Se", "4a", 0, 0.0497, 0.6312], ["Se", "4a", 0, 0.291, 0.0239], ["Se", "4a", 0, 0.313, 0.3135], ["Se", "4a", 0, 0.357, 0.6815], ["Se", "4a", 0, 0.4949, 0.9162]], "relaxed_in": "r²SCAN+rVV10", "starting_structure": "a calculated one from the Open Quantum Materials Database"}, "values": {"sites": {"Ba1": {"Vzz_1e21_V_per_m2": -5.69, "asymmetry": 0.44, "isotope": "137Ba", "quadrupole_coupling_size_MHz": 32.5, "highest_NQR_line_MHz": 16.8}, "Ba2": {"Vzz_1e21_V_per_m2": -3.72, "asymmetry": 0.83, "isotope": "137Ba", "quadrupole_coupling_size_MHz": 21.2, "highest_NQR_line_MHz": 11.8}, "Tb": {"Vzz_1e21_V_per_m2": null}, "In": {"Vzz_1e21_V_per_m2": 10.0, "asymmetry": 0.84, "Vzz_axis": "towards a neighbouring Se", "isotope": "115In", "quadrupole_coupling_size_MHz": 187, "highest_NQR_line_MHz": 29.3}, "Se1": {"Vzz_1e21_V_per_m2": -20.5, "asymmetry": 0.85}, "Se2": {"Vzz_1e21_V_per_m2": 2.79, "asymmetry": 0.8}, "Se3": {"Vzz_1e21_V_per_m2": 13.0, "asymmetry": 0.34}, "Se4": {"Vzz_1e21_V_per_m2": 2.99, "asymmetry": 0.27}, "Se5": {"Vzz_1e21_V_per_m2": 27.1, "asymmetry": 0.01}}}, "ground_state": {"method": "r²SCAN+rVV10", "program": "our DFT code", "energy_above_hull_meV_per_atom": 0, "magnetic_order_without_4f_moments": "none"}, "notes_on_the_results": {"notes": ["In 10²¹ V/m², Vzz comes out as +3.32 (asymmetry 0.68) at Tb. That isn't given as a value, since the 4f electrons are frozen as a round shell, which leaves out their own gradient.", "By Löwdin's projections, In's p orbital along the axis of Vzz holds 0.51 electrons, and the two across it 0.56 each on average. These counts move charge from anions to cations, so they compare only between sites with like neighbours, and to about 0.03 electron. In our tests an imbalance of under 0.2 electron followed the gradient poorly.", "Where the asymmetry is near 1, Vzz's sign and axis say little."]}, "run_times": {"this_property": ["Our DFT code, r²SCAN+rVV10 single point with electric field gradients (18 atoms, 80 k-points): 29 s on 16 vCPUs (AMD EPYC).", "Our DFT code, r²SCAN+rVV10 single point (18 atoms, 80 k-points): 46 s on 16 vCPUs (AMD EPYC).", "Together these used 20 vCPU-minutes."]}}